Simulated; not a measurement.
{"formula": "Ti6Fe5Ir", "space_group": "Immm", "property": "relaxed structure and formation energy", "method": {"name": "r²SCAN", "program": "dft", "known_error": "On magnetic metals in our tests, it missed measured formation enthalpies by 0.08 eV per atom and volumes by 2% on average. Its competing phases and elements may have used any of our builds. Put on one zero, their energies agreed within 0.13 meV per atom in nine of ten, but about one magnetic run in fifty ended in another state."}, "notes": ["A learned potential took the relaxation's first steps, and DFT finished it. No distortion of lower symmetry was looked for, except any that an order of spins or orbitals brings, so the crystal may be unstable against one.", "The values with spin–orbit coupling rest on a further run, with no atom moved and the spins started along c. All the others leave it out.", "The hull is built from a list of measured and predicted phases of these elements, in the same method. Most of those were relaxed by a learned potential and then loosely by DFT, which in a few left the potential's cell as it was.", "In our tests the cohesive energies of 22 transition metals missed by 0.4 eV per atom on average, and a compound carries its elements' errors in proportion.", "The states at the Fermi level are averaged over about 0.1 eV.", "A label such as Ti1 counts that element's sites, in the structure's order.", "The formation energy is relative to ω-Ti (lower in r²SCAN than its usual form), ferromagnetic bcc Fe and fcc Ir.", "Our list of phases has no other structure of this formula, so none was compared.", "r²SCAN puts the magnetic metals Cr, Fe and Co too low in energy beside many of their compounds, so one that has been made can seem unstable, most of all where that element is among its competing phases. In our tests, the formation energies of CoSb, Co₂P, Zr₂Co, HfCo₂, FeGe, FeSi and Cr₃Si lay about 0.1 to 0.2 eV per atom above measured ones, but those of Pt's alloys with Cr or Fe (CrPt₃, FePt, FePt₃ and Fe₃Pt) lay about as far below.", "r²SCAN can give a metal moments that are too large, or that the real one lacks, and can choose the wrong order."], "values": {"formation_energy_eV_per_atom": -0.372, "energy_above_hull_meV_per_atom": 3, "cohesive_energy_eV_per_atom": 5.25, "band_gap_eV": 0.0, "states_at_fermi_level_per_eV_per_atom": 0.45, "unenhanced_sommerfeld_coefficient_mJ_per_K2_per_mol_of_atoms": 1.07, "density_g_per_cm3": 7.81, "volume_Å3_per_atom": 13.45, "magnetic_order": "ferrimagnetic", "kind_of_order_is_decided_in_this_method": true, "net_moment_μB_per_formula_unit": 1.29, "formation_energy_with_spin_orbit_eV_per_atom": -0.373, "band_gap_with_spin_orbit_eV": 0.0, "states_at_fermi_level_with_spin_orbit_per_eV_per_atom": 0.47, "dimensions_of_bonding": 3, "is_polar": false, "nearest_neighbours_Å": {"Ti–Fe": 2.55, "Ti–Ir": 2.63}, "neighbours": {"Ti1": "6 Fe (4 at 2.57 and 2 at 2.61 Å), 2 Ir at 2.63 Å and 6 Ti (1 at 2.90, 4 at 3.03 and 1 at 3.10 Å)", "Ti2": "7 Fe at 2.55 to 2.61 Å, 1 Ir at 2.64 Å and 6 Ti at 2.94 to 3.05 Å", "Fe1": "8 Ti (4 at 2.57 and 4 at 2.61 Å), 2 Ir at 3.00 Å and 4 Fe at 3.00 Å", "Fe2": "8 Ti (4 at 2.57 and 4 at 2.58 Å) and 6 Fe at 3.00 Å", "Fe3": "8 Ti (2 at 2.55 and 6 at 2.61 Å), 2 Ir at 2.99 Å and 4 Fe at 3.00 Å", "Ir": "8 Ti (4 at 2.63 and 4 at 2.64 Å) and 6 Fe (4 at 2.99 and 2 at 3.00 Å)"}, "lowest_mixture_of_other_formulas": [{"formula": "TiFe", "space_group": "Pm-3m", "share_of_atoms": 0.667, "formation_energy_eV_per_atom": -0.228, "structure_is_from": "the Materials Project"}, {"formula": "Ti2FeIr", "space_group": "Fm-3m", "share_of_atoms": 0.333, "formation_energy_eV_per_atom": -0.669, "structure_is_from": "the Materials Project"}], "energy_above_that_mixture_meV_per_atom": 3}, "structure": {"cell": {"a": 4.242, "b": 5.993, "c": 12.699}, "sites": [["Ti", "4g", 0, 0.2417, 0], ["Ti", "8l", 0, 0.2541, 0.33], ["Fe", "2b", 0, 0.5, 0.5], ["Fe", "4i", 0, 0, 0.1667], ["Fe", "4j", 0.5, 0, 0.3341], ["Ir", "2c", 0.5, 0.5, 0]], "relaxed_in": "r²SCAN", "before_relaxation": {"source": "a guess, made by putting other elements into another crystal's structure, and relaxing or resizing it with learned potentials", "space_group": "Immm", "cell": {"a": 4.209, "b": 5.95, "c": 12.595}, "sites": [["Ti", "4g", 0, 0.2413, 0], ["Ti", "8l", 0, 0.2542, 0.3298], ["Fe", "2b", 0, 0.5, 0.5], ["Fe", "4i", 0, 0, 0.1668], ["Fe", "4j", 0.5, 0, 0.3343], ["Ir", "2c", 0.5, 0.5, 0]]}}, "notes_on_the_results": {"notes": ["The relaxed crystal is itself among the listed phases, one built by analogy with a form of Ti₆Mn₅Ir."]}, "run_times": {"relaxation_and_ground_state": ["The learned potential PET-OMat, first guess at the structure, which DFT may not use (12 atoms): 10 s on 4 vCPUs (AMD EPYC).", "r²SCAN single point (12 atoms, 64 k-points, spin-polarised): 57 s on 4 vCPUs (AMD EPYC).", "r²SCAN single point (12 atoms, 243 k-points, spin-polarised, light settings): 22 s on 16 vCPUs (AMD EPYC).", "r²SCAN relaxation, 5 runs (spin-polarised): from 25 s (12 atoms, 243 k-points, 7 steps) to 55 s (24 atoms, 270 k-points, 4 steps) on 16 vCPUs (AMD EPYC), summing to 3.1 min.", "r²SCAN single point, 38 runs (12 atoms, 243 k-points, light settings): from 16 s to 57 s (spin-polarised) on 4 vCPUs (AMD EPYC), summing to 25 min.", "r²SCAN single point, 48 runs (spin-polarised): from 10 s (12 atoms, 320 k-points, light settings) to 49 s (24 atoms, 270 k-points) on 16 vCPUs (AMD EPYC), summing to 16 min.", "r²SCAN single point with band energies (12 atoms, 540 k-points, bands at 210 k-points, spin-polarised): 32 s on 16 vCPUs (AMD EPYC).", "r²SCAN single point with density of states (12 atoms, 135 k-points, 1,080-point k-mesh for the density of states, spin-polarised): 18 s on 16 vCPUs (AMD EPYC).", "r²SCAN+SOC single point with density of states (12 atoms, 135 k-points, 1,080-point k-mesh for the density of states): 52 s on 16 vCPUs (AMD EPYC).", "Together these used 7.5 vCPU-hours."]}}